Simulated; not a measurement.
{"property": "capture of carriers at a defect's level", "host": "β-Si₃N₄", "formula": "Si3N4", "space_group": "P6_3/m", "defect": "C on a site of Si next to P on a site of Si", "symbol": "C_Si–P_Si", "level": "(-2/-3)", "series": ["Capture at the levels of C_Si–P_Si in β-Si₃N₄", "Capture at the (-2/-3) level of C_Si in β-Si₃N₄, alone and with a neighbouring defect", "Capture at the (-2/-3) level of P_Si in β-Si₃N₄, alone and with a neighbouring defect"], "method": "Every value is calculated by DFT, and not measured, in our plane-wave PAW DFT code. Each is under its method's name: the screened hybrid HSE06; DD-r²SCAN, which is r²SCAN with a share of 1/ε∞ = 0.248 of unscreened exact exchange; the middle-range hybrid HISS; or plain r²SCAN, whose gap is too narrow. The cell has 168 sites, on r²SCAN's lattice, with one mean-value k-point and smooth cutoffs centred on 480 eV (HSE06 and HISS) and 510 eV (DD-r²SCAN and r²SCAN). Each charge's start came from a search of many sites, shapes and spins in r²SCAN and HSE06, on an earlier build. HSE06 relaxed those starts. To find two states that a downhill path joins, one charge's structure is then given the other charge and relaxed. Each method relaxed both states at those spins, and followed each along the line through the minima, with closed shells kept unpolarised. Lower electronic states were searched for at both minima's structures, and not at the other points. The points take a looser SCF tolerance than the default, which moved a test's energy by under 0.2 meV. Where the carrier leaves its orbital on the defect, the difference of the two curves is extended as a straight line. Levels have Kumagai and Oba's correction (Phys. Rev. B 89, 195205), and count from that method's own band edges. The ions beyond the cell are added, as a second vibration that a point charge displaces, to the relaxation energies, Huang–Rhys factors, light, barriers and cross-sections. Cross-sections follow Alkauskas, Yan and Van de Walle (Phys. Rev. B 90, 075202), on each method's anharmonic curves. All take HSE06's electron–phonon coupling with the bands within 26 meV of the edge, uncorrected for the cell's charge, and a point charge's Sommerfeld factor at HSE06's harmonic mean mass. That analysis is by our own code. There is no spin–orbit coupling, dispersion term, vibrational entropy or narrowing of the gap by vibrations.", "lab_check": {"result": "This kind missed most of the marks that were set before it was compared with measurements. Only its levels passed. The figures are HSE06's, mostly for Si, Ge and GaN, and no gate oxide or silicon nitride was checked.", "levels": "Passed in HSE06 and DD-r²SCAN, and missed in the other two. 55 of 57 were found, and missed by 0.13 eV on average (10% of the gap), and by up to 0.67. DD-r²SCAN's missed by 0.13, HISS's by 0.18 and r²SCAN's by 0.28. Differences within a host missed by 0.14 eV, which is 90% of their mean size, though those over 0.2 eV had the right sign in 93% of pairs. The only three in oxides (Ga₂O₃ and ZnO) were all about 0.4 eV too shallow (34 to 71% of their depth). HSE06's gaps of GaN and AlN are 8% too narrow, and the other hybrids' 5 to 16% too wide. Oxides' gaps may be further off.", "relaxation_energies": "Missed. 20 were too large by 0.17 eV on average (53% of the measured mean), as an offset and not a factor, and the other hybrids' were larger still. In GaN about 0.07 eV of that comes from how the measured ones are defined. Changes within a host were good to 28%, and those over 0.1 eV had the right sign in 96% of pairs. Ten phonon energies were 37% too low, largely as they leave out the ions beyond the cell.", "light": "Missed. All 16 energies were too low, by 0.45 eV on average (17%; DD-r²SCAN's missed by 12% and HISS's by 11%) and by up to 1.3 in ZnO, though changes over 0.2 eV within a host all had the right sign. Ten widths in GaN were within 11% on average, but their order was unreliable.", "cross_sections": "Missed badly. 30 of 44 got a value. The 16 that release under three times their relaxation energy were off by a median factor of 10, and by up to 10⁵. The other 14 were off by a median factor of about 6,000, and by up to 10¹⁰ or more, nearly all too low, as were all 7 at attractive centres.", "barriers": "Missed. The cross-sections' own had a value for only 11, which missed by 0.02 eV on average, or as much as their size. Of the 16 classical barriers on the curves, 8 were under 0.1 eV, and the rest were 0.12 to 2.3 eV. So a high barrier or a small cross-section here doesn't show that the real capture is slow."}, "known_error": "A random sample, of 69 levels of 25 defects, was repeated in HSE06 in a cell about twice as large, at one k-point. In gaps over 2 eV the levels moved by 0.3% of the gap on average, the relaxation energies by 1.5% of their mean and the barriers by 5% of theirs. In narrower gaps those were 1.3%, 7% and 27%, the last mostly in a few cases. Cross-sections typically moved under twofold, but at worst by over 10⁵ (in Ge). By the later, fuller set of those repeats, about one in nine distances between the minima, and one in seven Huang–Rhys factors, moved by 10% or more. Searching 26 crossings in all coordinates changed their barriers by about 20% of their mean, and lowered 5 by over 0.1 eV. In a small cell, VASP's HSE06 repeated 172 sums of the two relaxation energies to 0.3% of their mean in the wider gaps, and to 0.5% in the narrower. In one more it ended in another electronic state, and was 55% higher. A barrier that rests on an extended curve is rough. Searching 61 defects again, with three times the random moves, found a lower state at 7 of their 183 stable charges (4%).", "definitions": "Q is the mass-weighted distance along the straight line from the higher charge's minimum (x = 0) to the lower's (x = 1). A charge's relaxation energy is its energy at the other's structure above its own minimum. Its phonon energy is from the cell's curvature along Q about that minimum, and its Huang–Rhys factor counts the phonons in its relaxation. A barrier on the curves is the least classical energy at which the two states meet, with the carrier at its band's edge. Tunnelling or a crossing off the line can make a real activation energy far lower, and a repulsive centre's field adds to it. Marcus's is (released − λ)²/4λ, for the mean relaxation energy λ, where the two are within twofold. A capture is inverted if it releases more than the final charge's relaxation energy. Light's energies are vertical ones, between the level and that band's edge. They're given where they lie in the gap and both charges keep the carrier on the defect, and don't show that it glows. A width is at half height, for a Gaussian. It takes one vibration along the line for all those in the cell, and so is narrower than they would give wherever soft and stiff ones both take part. A cross-section is for direct capture by many phonons alone, into one final structure, and is the coefficient over √(3kT/m), with the density-of-states mass. It leaves out capture through excited or hydrogen-like states, other vibrations, Auger capture and light, so a real one can be far larger. The carrier is taken to be in its band, though many oxides trap holes by themselves. A host's atom between the sites, with an empty site beside it, has sometimes just swung aside by about 1 Å, with its bonds whole. A small v is a vacancy.", "notes_with_values_in_HSE06_unless_they_name_another_method": ["Some of these results are doubtful; see the notes after them."], "band_gap_eV": {"HSE06": 5.77, "DD-r²SCAN": 6.95, "HISS": 6.62, "r²SCAN": 4.99}, "level_above_valence_band_eV": {"HSE06": 4.49, "DD-r²SCAN": 5.19, "HISS": 5.16, "r²SCAN": 3.91}, "distance_between_the_minima_u½Å": {"HSE06": 3.23, "DD-r²SCAN": 3.19, "HISS": 3.14, "r²SCAN": 3.27}, "longest_move_of_an_atom_Å": {"HSE06": 0.44, "DD-r²SCAN": 0.44, "HISS": 0.43, "r²SCAN": 0.46}, "part_of_each_relaxation_energy_from_ions_beyond_the_cell_eV": 0.21, "states": [{"charge": -2, "net_spin_μB": 1, "structure_in_HSE06": "One C lies 0.96 Å from a 4-fold site of Si, with 2 N at 1.42 Å and 1 P at 1.77 Å. One P lies 0.77 Å from a 4-fold site of Si, with 3 N at 1.53 to 1.71 Å and 1 C at 1.77 Å. Those two atoms are 1.77 Å apart.", "relaxation_energy_eV": {"HSE06": 1.94, "DD-r²SCAN": 2.1, "HISS": 2.17, "r²SCAN": 1.84}, "phonon_energy_meV": {"HSE06": 45, "DD-r²SCAN": 47, "HISS": 48, "r²SCAN": 45}, "Huang_Rhys_factor": {"HSE06": 40.0, "DD-r²SCAN": 42.0, "HISS": 42.0, "r²SCAN": 38.0}}, {"charge": -3, "net_spin_μB": 0, "structure_in_HSE06": "One C lies between the sites, with 2 N at 1.49 to 1.51 Å, 1 P at 1.79 Å and 1 Si at 1.90 Å. One P lies 0.94 Å from a 4-fold site of Si, with 3 N at 1.53 to 1.71 Å and 1 C at 1.79 Å. A 4-fold site of Si is empty, 1.35 Å from the C and 2.10 Å from the P. Those two atoms are 1.79 Å apart.", "relaxation_energy_eV": {"HSE06": 1.62, "DD-r²SCAN": 1.7, "HISS": 1.67, "r²SCAN": 1.61}, "phonon_energy_meV": {"HSE06": 64, "DD-r²SCAN": 67, "HISS": 67, "r²SCAN": 64}, "Huang_Rhys_factor": {"HSE06": 24.0, "DD-r²SCAN": 24.0, "HISS": 23.0, "r²SCAN": 23.0}}], "electron_capture": {"reaction": "C_Si–P_Si(-2) + e⁻ → C_Si–P_Si(-3)", "centre": "repulsive", "energy_released_eV": {"HSE06": 1.27, "DD-r²SCAN": 1.76, "HISS": 1.47, "r²SCAN": 1.08}, "barrier_on_the_curves_eV": {"HSE06": 0.08, "DD-r²SCAN": 0.0, "HISS": 0.03}, "Marcus's_barrier_eV": {"HSE06": 0.04, "DD-r²SCAN": 0.0, "HISS": 0.03, "r²SCAN": 0.06}, "emitted_light_eV": {"DD-r²SCAN": 0.06}, "absorbed_light_that_frees_the_carrier_eV": {"HSE06": 3.21, "DD-r²SCAN": 3.86, "HISS": 3.64, "r²SCAN": 2.92}, "doubts_on_the_cross_section": "With the coupling at C_Si–P_Si(-2) instead, HSE06 gives 2.9e-21 cm². A point charge overstates the repulsion of so heavy or weakly screened a carrier.", "direct_multiphonon_cross_section_at_300_K_cm²": {"HSE06": 2.2e-19, "DD-r²SCAN": 1.3e-18, "HISS": 1.1e-18, "r²SCAN": 6.2e-21}, "its_range_among_the_hybrids_in_decades": 0.8, "in_HSE06": {"coupling_eV_per_u½Å": 0.072, "coupling_taken_at": "C_Si–P_Si(-3)", "Sommerfeld_factor_at_300_K": 1.1e-05, "coefficient_at_300_K_cm³_per_s": 3.1e-12, "cross_section_cm²": {"150 K": 5.3e-21, "450 K": 1.4e-18}, "its_activation_energy_near_300_K_eV": 0.13}}, "hole_capture": {"reaction": "C_Si–P_Si(-3) + h⁺ → C_Si–P_Si(-2)", "centre": "attractive", "energy_released_eV": {"HSE06": 4.49, "DD-r²SCAN": 5.19, "HISS": 5.16, "r²SCAN": 3.91}, "barrier_rests_on_an_extended_curve_in": "HSE06, DD-r²SCAN and r²SCAN", "barrier_on_the_curves_eV": {"HISS": "not found, as too few points count", "r²SCAN": "1.2 to 2.2, by where the extension begins"}, "Marcus's_barrier_eV": {"HSE06": 1.04, "DD-r²SCAN": 1.42, "HISS": 1.37, "r²SCAN": 0.69}, "emitted_light_eV": {"HSE06": 2.56, "DD-r²SCAN": 3.09, "HISS": 2.98, "r²SCAN": 2.07}, "its_width_at_0_K_eV": {"HSE06": 0.69, "DD-r²SCAN": 0.73, "HISS": 0.76, "r²SCAN": 0.63}, "absorbed_light_that_frees_the_carrier_eV": {"DD-r²SCAN": 6.89}, "doubts_on_the_cross_section": "With the coupling at C_Si–P_Si(-3) instead, HSE06 gives 6.2e-23 cm². An attractive centre often captures much faster through its hydrogen-like states.", "direct_multiphonon_cross_section_at_300_K_cm²": {"HSE06": 3.1e-21, "DD-r²SCAN": 7.9e-24}, "its_range_among_the_hybrids_in_decades": 2.6, "in_HSE06": {"coupling_eV_per_u½Å": 0.085, "coupling_taken_at": "C_Si–P_Si(-2)", "Sommerfeld_factor_at_300_K": 62.0, "coefficient_at_300_K_cm³_per_s": 3.6e-14, "cross_section_cm²": {"150 K": 2.5e-21, "450 K": 9.3e-21}, "its_activation_energy_near_300_K_eV": 0.04}}, "agreement_between_methods": {"the_level_lies": {"in the gap's upper half": "HSE06, DD-r²SCAN, HISS and r²SCAN"}, "the_lower_barrier_on_the_curves_is": {"the electron's": "HSE06 and DD-r²SCAN"}, "the_electron's_capture_is": {"not inverted": "HSE06, HISS and r²SCAN", "inverted": "DD-r²SCAN"}, "the_hole's_capture_is": {"inverted": "HSE06, DD-r²SCAN, HISS and r²SCAN"}, "range_of_λ_among_the_hybrids_as_percent_of_its_mean": 8}, "atoms_in_HSE06": {"orbital_that_takes_the_carrier": "By Löwdin's projections at x = 0.5 and one k-point, which can make like atoms differ, it has 50% on C1 (mostly p), 12% on N2 (mostly p) and 5% on Si1 (mostly p), and 1% on the half of the atoms that is furthest from the defect.", "bonds_and_near_distances_that_change_most_Å_from_-2_to_-3": ["Si1–C1 2.468 → 1.902", "N7–Si1 1.713 → 1.827", "N2–C1 1.423 → 1.512", "N1–C1 1.422 → 1.493", "Si2–N1 1.766 → 1.701", "Si1–N6 1.741 → 1.797"], "columns": "atom | place at x = 0, in Å from the defect's middle | move to x = 1, in Å | moments at x = 0 and 1, in μB | Bader charges likewise", "nearest_atoms": ["C1 | -0.25 -0.12 0.84 | -0.39 -0.22 0.02 | 0.51 0.00 | 0.12 -0.60", "P1 | 0.25 0.12 -0.84 | -0.11 -0.09 0.12 | 0.05 0.00 | 3.48 3.44", "N1 | 0.06 -1.41 1.35 | 0.13 -0.01 0.11 | 0.06 0.00 | -1.95 -1.90", "N2 | -1.21 0.82 1.32 | 0.14 0.20 0.05 | 0.11 0.00 | -1.97 -1.95", "N3 | 1.64 0.66 -0.52 | -0.15 -0.02 0.16 | 0.06 0.00 | -2.23 -2.25", "N4 | 0.21 -1.42 -1.48 | -0.06 -0.04 0.03 | 0.00 0.00 | -2.33 -2.33", "N5 | -1.10 0.95 -1.47 | -0.02 -0.01 0.03 | 0.01 0.00 | -2.31 -2.31", "Si1 | -1.47 -2.20 1.36 | 0.05 0.18 -0.09 | 0.03 0.00 | 3.18 3.15", "N6 | -2.28 -1.74 -0.11 | -0.15 -0.24 -0.10 | 0.01 0.00 | -2.39 -2.39", "Si2 | 1.54 -2.36 1.35 | 0.06 0.00 0.02 | 0.02 0.00 | 3.17 3.18", "N7 | -1.21 -3.89 1.35 | 0.01 0.06 -0.03 | 0.01 0.00 | -2.40 -2.38"]}, "curves_in_HSE06": {"columns": "x | Q in u½Å | the cell's energy in eV above its own minimum, of C_Si–P_Si(-2) | of C_Si–P_Si(-3). Brackets mark a point that the curve leaves out, as one charge's electrons are changing their state there or before it, and a dash one that wasn't obtained.", "points": ["-0.84 | -2.70 | 2.601 | 3.742", "-0.63 | -2.04 | 1.411 | 2.742", "-0.43 | -1.40 | 0.619 | 2.075", "-0.28 | -0.91 | 0.243 | 1.744", "0.00 | 0.00 | 0.000 | 1.409", "0.25 | 0.81 | 0.125 | 1.171", "0.50 | 1.62 | 0.408 | 0.762", "0.75 | 2.42 | 0.879 | 0.259", "1.00 | 3.23 | 1.729 | 0.000", "1.20 | 3.87 | (2.730) | 0.232", "1.31 | 4.24 | (3.398) | 0.619", "1.45 | 4.70 | – | 1.423", "1.59 | 5.15 | – | 2.628"]}, "host_crystal": {"primitive_cell_Å": ["0.0000 0.0000 -2.9061", "3.8027 -6.5865 0.0000", "-7.6055 0.0000 0.0000"], "supercell_matrix": [[0, 2, 1], [0, 1, -1], [-4, -1, 0]], "nearest_image_Å": 13.2, "means_over_directions_in_r²SCAN": {"optical_permittivity": 4.02, "static_permittivity": 7.75, "mean_longitudinal_optical_phonon_meV": 130}, "masses_of_one_band_and_valley_in_HSE06": {"electron": {"density_of_states": 0.71, "harmonic_mean": 0.47}, "hole": {"density_of_states": 1.0, "harmonic_mean": 0.96}}}, "notes_on_the_results": {"notes_with_values_in_HSE06_unless_they_name_another_method": ["C_Si–P_Si(-2) is never the lowest charge (a negative U), by at least 0.06 eV: -1 and -3 are equal at 4.56 eV from the valence band's edge.", "In C_Si–P_Si(-3), C has left its site.", "In r²SCAN the range of the hole's barrier includes an extension from a point at which two orbitals seem to mix, which tends to be too high."]}, "run_times": ["HSE06 relaxation and search for lower electronic states in our DFT code, 3 runs (168 atoms): 19 to 25 s each on one H100.", "HSE06 in our DFT code: both charges' relaxations, the points of both curves, and the searches for lower electronic states (168 atoms): 140 s on one H100.", "HSE06 relaxation of the perfect supercell, and band edges in the primitive cell, in our DFT code (168 atoms): 27 s on one H200.", "HSE06 electron–phonon couplings with the band edges in our DFT code (168 atoms): 105 s on one H100.", "DD-r²SCAN in our DFT code: both charges' relaxations, the points of both curves, and the searches for lower electronic states (168 atoms): 171 s on one H100.", "DD-r²SCAN relaxation of the perfect supercell, and band edges in the primitive cell, in our DFT code (168 atoms): 17 s on one H200.", "HISS in our DFT code: both charges' relaxations, the points of both curves, and the searches for lower electronic states (168 atoms): 168 s on one H100.", "HISS relaxation of the perfect supercell, and band edges in the primitive cell, in our DFT code (168 atoms): 37 s on one H200.", "r²SCAN in our DFT code: both charges' relaxations, the points of both curves, and the searches for lower electronic states (168 atoms): 512 s on 32 vCPUs (AMD EPYC 9755).", "r²SCAN relaxation of the perfect supercell, and band edges in the primitive cell, in our DFT code (168 atoms): 12 s on 32 vCPUs (AMD EPYC)."]}